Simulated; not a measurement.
{"formula": "AgHgPS4", "space_group": "Pc", "property": "Seebeck coefficient against doping and temperature", "of": {"carriers": "holes"}, "method": {"name": "Boltzmann equation at a constant relaxation time, on r²SCAN's bands with spin–orbit coupling", "program": "The DFT code and BoltzTraP2 26.3.1", "known_error": "In our only tests with gaps over 1 eV in r²SCAN, on three oxides and TiCoSb, whose gaps reach 2.2 eV, it fell short of all 14 measured coefficients, typically by a third."}, "notes": ["BoltzTraP2 interpolated the bands from 170 k-points that symmetry leaves distinct, and misses further points near the edges by about 2 meV.", "Each mass is that of one parabolic band with as many holes and the same conductivity or Seebeck coefficient.", "The values without an axis are for grains of all orientations side by side. In so low a symmetry the axes are the conductivity's principal ones, which are found anew at each doping and temperature.", "While one sign of carrier conducts, the coefficient depends on how the relaxation time changes with energy, and not on its length. The second set of values has scattering in proportion to the density of states, which in doped crystals missed measurements by more, nearly always falling short, and sometimes had the wrong sign.", "The highest power factor is sought among the dopings of 10¹⁷ to 10²¹ per cm³ that give the coefficient the carriers' own sign, and leave the Fermi level within 0.5 eV of the gap.", "Doping only moves the Fermi level in the static crystal's bands, which is crude at 10²¹ per cm³. Phonon drag and polarons are left out, and whether the crystal can be so doped or so heated isn't calculated.", "The remaining notes are on the crystal's structure and ground state.", "r²SCAN puts Cu's and Ag's filled d levels too high, so such a compound's gap is typically 0.6 to 1.1 eV too narrow, and can close."], "values": {"net_doping_per_cm3": [1e+18, 1e+19, 1e+20, 1e+21], "seebeck_coefficient_microvolt_per_K": {"300 K": [502, 307, 142, 47], "600 K": [626, 429, 242, 100], "900 K": [707, 509, 316, 147]}, "seebeck_coefficient_with_scattering_by_density_of_states_microvolt_per_K": {"300 K": [432, 238, 67, -34], "600 K": [535, 338, 149, -3], "900 K": [611, 413, 218, 43]}, "seebeck_coefficient_by_axis_microvolt_per_K": {"best conducting": {"300 K": [502, 307, 145, 33], "600 K": [621, 424, 236, 83], "900 K": [698, 500, 306, 134]}, "second": {"300 K": [495, 300, 128, 65], "600 K": [615, 418, 232, 117], "900 K": [706, 508, 315, 157]}, "third": {"300 K": [511, 317, 155, 51], "600 K": [649, 452, 265, 111], "900 K": [725, 527, 333, 156]}}, "conductivity_over_relaxation_time_1e18_per_ohm_m_s": {"300 K": [0.028, 0.27, 2.5, 13], "600 K": [0.019, 0.19, 1.7, 10], "900 K": [0.011, 0.11, 1.1, 7.7]}, "conductivity_over_relaxation_time_by_axis_1e18_per_ohm_m_s": {"best conducting": {"300 K": [0.039, 0.39, 3.6, 19], "600 K": [0.027, 0.26, 2.4, 14], "900 K": [0.015, 0.15, 1.5, 10]}, "second": {"300 K": [0.026, 0.26, 2.3, 12], "600 K": [0.016, 0.16, 1.5, 9.1], "900 K": [0.0096, 0.096, 0.91, 6.8]}, "third": {"300 K": [0.017, 0.17, 1.7, 9.0], "600 K": [0.013, 0.13, 1.3, 8.1], "900 K": [0.009, 0.09, 0.87, 6.4]}}, "fermi_level_below_the_valence_band_top_eV": {"300 K": [-0.09, -0.02, 0.06, 0.2], "600 K": [-0.25, -0.13, 0.0, 0.16], "900 K": [-0.45, -0.27, -0.09, 0.11]}, "conductivity_mass_in_electron_masses": {"300 K": [1.0, 1.0, 1.1, 2.1], "600 K": [1.5, 1.5, 1.6, 2.7], "900 K": [2.5, 2.5, 2.6, 3.7]}, "seebeck_mass_in_electron_masses": {"300 K": [1.1, 1.1, 1.2, 1.6], "600 K": [1.4, 1.4, 1.5, 1.8], "900 K": [1.7, 1.8, 1.8, 2.0]}, "highest_power_factor_over_relaxation_time_1e10_W_per_m_K2_s": {"300 K": 5.3, "600 K": 12, "900 K": 17}, "doping_at_that_power_factor_per_cm3": {"300 K": 2e+20, "600 K": 4e+20, "900 K": 7e+20}, "seebeck_coefficient_at_that_power_factor_microvolt_per_K": {"300 K": 111, "600 K": 156, "900 K": 172}, "gap_of_these_bands_eV": 1.85}, "structure": {"cell": {"a": 6.32, "b": 6.486, "c": 9.835, "beta": 129.13}, "sites": [["Ag", "2a", 0, 0.1379, 0], ["Hg", "2a", 0.2457, 0.3156, 0.745], ["P", "2a", 0.49, 0.1839, 0.4963], ["S", "2a", 0.1302, 0.3091, 0.2832], ["S", "2a", 0.4294, 0.1193, 0.0261], ["S", "2a", 0.6225, 0.3478, 0.7172], ["S", "2a", 0.7762, 0.2148, 0.4602]], "relaxed_in": "r²SCAN", "starting_structure": "a calculated one from the Open Quantum Materials Database"}, "ground_state": {"method": "r²SCAN", "program": "dft", "energy_above_hull_meV_per_atom": 0, "magnetic_order": "none"}, "notes_on_the_results": {"notes": ["The bands have a gap of 1.85 eV, against a gap of 1.85 eV without spin–orbit coupling.", "Within 0.3 eV of their top, the valence bands have maxima at the zone-boundary point k = (0, 0.5, 0) (one valley), at Γ (one valley, 0.09 eV lower), at the zone-boundary point k = (0.5, 0, 0) (one valley, in one spin–orbit branch, 0.25 eV lower), at a point near k = (0, 0.33, 0.5) (2 valleys, 0.27 eV lower) and further off at other points. Here k is in the reciprocal axes of the conventional cell. Valleys with a barrier of under 15 meV between them count as one. Where the coupling parts the spins, a valley that is named for a point may lie beside it."]}, "run_times": {"this_property": ["r²SCAN+SOC single point with band energies, 3 runs (14 atoms, 36 k-points): from 23 s (bands at 65 k-points) to 55 s (bands at 95 k-points) on 16 vCPUs (AMD EPYC), summing to 1.9 min.", "BoltzTraP2, band interpolation and Boltzmann transport (14 atoms, 24 bands, 170 irreducible k-points): 5 s on 4 vCPUs (AMD EPYC).", "BoltzTraP2, band interpolation and search for valleys (14 atoms, 24 bands, 170 irreducible k-points): 3 s on 4 vCPUs (AMD EPYC).", "Together these used 31 vCPU-minutes."]}}